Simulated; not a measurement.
{"formula": "Cs2VCl6", "space_group": "I4/mmm", "property": "magnetic ground state among collinear orders", "method": {"name": "r²SCAN+U+rVV10 (U = 1 eV on V)", "program": "dft", "known_error": "On oxides and halides with a U in our tests, it told rightly whether a magnet has a net moment or is an antiferromagnet in 158 of 184, missed measured ordered moments by 0.3 μB on average, and gave an order to 10 of 11 that really have none. Its competing phases and elements may have used any of our builds. Put on one zero, their energies agreed within 0.13 meV per atom in nine of ten, but about one magnetic run in fifty ended in another state."}, "notes": ["The moments are spins alone, and a site's is that within a sphere whose radius is about 0.4 of its atom's shortest bond.", "In our tests on five chlorides and bromides, the gap in r²SCAN with a U was up to 1.5 eV too narrow.", "A U can give moments to a compound with one d electron that really has none, as it does the metal SrVO₃, and VO₂, whose ions really pair."], "caution": "Some of these results are doubtful; see the notes after them.", "structure": {"cell": {"a": 7.104, "c": 10.243}, "sites": [["Cs", "4d", 0, 0.5, 0.25], ["V", "2a", 0, 0, 0], ["Cl", "4e", 0, 0, 0.2285], ["Cl", "8h", 0.2304, 0.2304, 0]], "relaxed_in": "r²SCAN+U+rVV10 (U = 1 eV on V)", "starting_structure": "a calculated one from the Open Quantum Materials Database"}, "values": {"magnetic_order": "ferromagnetic", "kind_of_order_is_decided_in_this_method": false, "net_moment_μB_per_formula_unit": 1.0, "magnetisation_T": 0.045, "site_moments_μB": {"V": 0.97}, "list_of_orders": [{"order": "parallel spins", "energy_meV_per_magnetic_atom": 0}, {"order": "spins opposed in all of the V–V pairs at 7.10 Å and half at 7.17 Å", "energy_meV_per_magnetic_atom": 0.2}, {"order": "spins opposed in half of the V–V pairs at 7.10 Å and half at 7.17 Å", "energy_meV_per_magnetic_atom": 0.3}, {"order": "spins opposed in none of the V–V pairs at 7.10 Å and all at 7.17 Å", "energy_meV_per_magnetic_atom": 0.7}]}, "ground_state": {"method": "r²SCAN+U+rVV10", "program": "dft", "energy_above_hull_meV_per_atom": 0}, "notes_on_the_results": {"notes": ["By their coarse meshes of k-points, the list's energies can be several meV off.", "The magnetic order is undecided, since the lowest states are too close to rank with confidence. One of them has opposed spins and no net moment, and the values are for another. The spins lie 7.1 Å or more apart and hardly couple, so they would be paramagnetic at all but the lowest temperatures.", "This is the lowest state found from five collinear starts. The list's distances and energies, per V, are from rougher runs with fewer k-points, on the structure relaxed from parallel spins. With the two compared states relaxed and with the full k-points, the best other state lies 0.2 meV per V higher. The gap depends on the order: in r²SCAN+U+rVV10 and on the same k-points, another state, with opposed spins and no net moment, has a gap that is 0.22 eV wider. The list leaves out the state without moments, which lies at +847.", "The electrons with a U may settle in several states, and this is the lowest that a search found in this cell. The orbitals with a U have less symmetry than the starting structure, and the atoms were free to follow. A run that starts from free atoms' orbitals, with high parallel spins, ends instead in a metal. That lies 32 meV per atom above the lowest state that a search of the orbitals finds, with both on a starting guess that a learned potential had relaxed and DFT hadn't."]}}